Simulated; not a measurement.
{"formula": "LiBaB9O15", "space_group": "R3c", "property": "dielectric response", "method": {"name": "r²SCAN perturbation theory, at 0 K", "program": "dft", "known_error": "In our tests against measurements, in r²SCAN, electronic permittivities of main-group and closed-shell compounds were typically 4% too high (65 crystals)."}, "notes": ["The indices and the reflectance, at normal incidence, hold well below the gap and above the vibrations, and the polarisability is by Clausius and Mossotti's relation. A single permittivity is a mean over directions, and the single index and the reflectance follow from the mean electronic permittivity. The principal indices are listed lowest first, and the birefringence is their spread.", "Tensors have x along a and y in the plane of a and b, and a Born tensor is that of the atom at its site's listed position, with a row for each direction of the field. An element's sites are numbered in the structure's order.", "The listed frequencies are harmonic, at Γ and transverse, with each degenerate set given once. Stability away from Γ wasn't calculated.", "The remaining notes are on the crystal's structure and ground state.", "The gap in r²SCAN is typically 20 to 30% too narrow, by our tests."], "caution": "Some of these results are doubtful; see the notes after them.", "structure": {"cell": {"a": 11.001, "c": 17.074}, "sites": [["Li", "6a", 0, 0, -0.0001], ["Ba", "6a", 0, 0, 0.2389], ["B", "18b", -0.0014, 0.43, 0.4831], ["B", "18b", 0.0656, 0.2684, 0.4222], ["B", "18b", 0.1296, 0.3984, 0.2111], ["O", "18b", 0.0168, 0.2682, 0.2053], ["O", "18b", 0.079, 0.3972, 0.4273], ["O", "18b", 0.1048, 0.5513, 0.0267], ["O", "18b", 0.1603, 0.4958, 0.1506], ["O", "18b", 0.2184, 0.4405, 0.2729]], "relaxed_in": "r²SCAN", "starting_structure": "a measured one from the Crystallography Open Database"}, "values": {"static_permittivity": null, "electronic_permittivity": 2.4, "ionic_permittivity": null, "refractive_index": 1.55, "principal_refractive_indices": [1.544, 1.544, 1.56], "birefringence": 0.015, "reflectance_below_the_gap": 0.046, "electronic_polarisability_Å3_per_formula_unit": 22.7, "static_permittivity_tensor": null, "electronic_permittivity_tensor": [[2.39, 0, 0], [0, 2.39, 0], [0, 0, 2.43]], "born_charges_e": [{"site": "Li", "mean": 1.11, "tensor": [[1.2, -0.01, 0], [0.01, 1.2, 0], [0, 0, 0.93]]}, {"site": "Ba", "mean": 2.73, "tensor": [[2.91, -0.02, 0], [0.02, 2.91, 0], [0, 0, 2.36]]}, {"site": "B1", "mean": 2.42, "tensor": [[2.21, -0.27, -0.12], [-0.25, 2.51, -0.07], [0.29, 0.15, 2.54]]}, {"site": "B2", "mean": 2.09, "tensor": [[1.52, -0.53, -1.03], [-0.52, 2.21, -0.2], [-0.93, -0.21, 2.53]]}, {"site": "B3", "mean": 2.07, "tensor": [[1.51, 0.51, 1.04], [0.48, 2.24, -0.18], [0.92, -0.2, 2.46]]}, {"site": "O1", "mean": -1.55, "tensor": [[-1.48, -0.54, -0.62], [-0.49, -1.87, -0.16], [-0.52, -0.16, -1.31]]}, {"site": "O2", "mean": -1.56, "tensor": [[-1.5, 0.55, 0.61], [0.5, -1.86, -0.17], [0.51, -0.17, -1.31]]}, {"site": "O3", "mean": -1.62, "tensor": [[-1.46, 0.07, -0.38], [0.16, -1.39, 0.78], [-0.45, 0.64, -2.02]]}, {"site": "O4", "mean": -1.5, "tensor": [[-1.16, -0.15, -0.8], [-0.14, -1.35, 0.43], [-0.75, 0.4, -2.0]]}, {"site": "O5", "mean": -1.62, "tensor": [[-1.51, 0.12, -0.86], [0.05, -1.34, -0.02], [-0.78, 0.11, -1.99]]}], "infrared_active_frequencies_cm-1": [43, 87, 93, 97, 101, 104, 122, 132, 137, 145, 160, 162, 182, 203, 212, 229, 243, 254, 317, 335, 346, 349, 371, 397, 404, 452, 472, 491, 497, 510, 521, 529, 534, 542, 589, 610, 628, 649, 666, 667, 685, 690, 717, 724, 735, 763, 781, 783, 787, 822, 851, 903, 939, 945, 958, 979, 988, 991, 1001, 1007, 1066, 1112, 1115, 1118, 1243, 1263, 1284, 1360, 1366, 1402, 1407, 1413, 1417, 1425, 1479, 1516], "permittivity_that_each_adds": null, "other_optical_frequencies_cm-1": [62, 67, 95, 135, 159, 176, 321, 347, 381, 494, 524, 532, 594, 676, 700, 714, 783, 852, 875, 1009, 1102, 1107, 1268, 1388, 1462, 1542], "highest_polar_longitudinal_frequency_cm-1": 1519}, "ground_state": {"method": "r²SCAN", "program": "dft", "energy_above_hull_meV_per_atom": 0, "magnetic_order": "none"}, "notes_on_the_results": {"notes": ["The static permittivity is too unsure to count as a result. It rests on a polar vibration so soft, at 43 cm⁻¹, that a small error in the forces would change it by more than a fifth. As calculated, the static permittivity would be 5.15 in the plane of a and b and 17.2 along c, with a mean of 9.16. The polar vibrations' mean frequency, weighted by what each adds and taken over inverse squares, is only roughly 52 cm⁻¹.", "The lowest optical vibration's kinetic energy is 53% Ba, 23% O and 16% Li, and the highest one's 69% B and 31% O."]}, "run_times": {"this_property": ["r²SCAN DFPT Γ-point phonons, permittivity and Born charges with their ground state (52 atoms, 3×3×3 k-mesh, further k-points of its own for the field's response): 4.6 min on 16 vCPUs (Intel Xeon)."]}}